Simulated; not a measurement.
{"film": "amorphous In–Ga–Zn oxide (In:Ga:Zn = 2:1:2)", "defect": "one H in an oxygen vacancy", "method": "Plane-wave PAW DFT in VASP 6.6.1, with the potentials In_d, Ga_d_GW, Zn, O and H, at 450 eV, in a periodic amorphous cell of about 72 metal atoms, made self-consistent at the one k-point (¼, ¼, ¼). Each run begins with a rough one in PBEsol, which in a charged cell gives a BRMIX warning, as it starts from neutral atoms. Every run is a single point at a structure that r²SCAN relaxed in our DFT code, in a cell that a learned potential had quenched. A defect's structure is a minimum from a search about one site. It needn't be the lowest there, nor its charge the stable one. The cell has one defect for about 100 O, and a uniform background cancels any charge. Its O are matched to the perfect film's by the least movement, which also names any vacant site, and a distance from the defect is from the nearest of that site and its H. r²SCAN and LAK are meta-GGAs, and HSE06 is a screened hybrid. A shift is a core electron's binding energy, as XPS sees it, less its element's mean in the perfect cell. An initial-state shift has no hole, and is that of the depth of r²SCAN's 1s level, for the metals too. A shift with the hole comes from the cost in total energy of taking an electron from one atom's O 1s, In 3d, Ga 2p or Zn 2p shell and out of the cell, while the valence electrons relax, without spin, and the atoms and the other core electrons are held. That cost less the 1s level's depth is set against its mean over eight O, or two atoms of that metal, drawn at random from the perfect cell, and the difference is added to the initial-state shift. A defect's cell is aligned with the perfect one on the levels of the half of the atoms that lie furthest from the defect. The atoms described are any hydroxyl's O, the nearest metal to any H on metal and, where electrons are trapped, the nearby metal or pair of metals whose spheres gain most s electrons in r²SCAN. Beside an H, those must also match the metals that hold the electrons in our DFT code. If that leaves no O or no metal, the most changed one is added, which is that within 4 Å whose 1s level the defect moves most, up or down. In, Ga and Zn count as bonded to O within 2.65, 2.35 and 2.5 Å, and to H within 2.45, 2.2 and 2.25, and H to O within 1.3.", "film's_making": "The film is modelled by 7 cubic, periodic and stoichiometric cells of 161 atoms, with no surface and no hydrogen of their own. A learned potential cooled each from a melt, at 10 K/ps from 1,900 to 700 K, at no pressure. 1 more of this film's cells was dropped for beginning to crystallise. r²SCAN relaxed the cells to zero pressure, though a cube keeps a shear stress of about 1 GPa, and aged them: it put a vacancy (neutral, and +2) or a proton at each O, or a hydride beside each metal atom, relaxed, undid that and relaxed again, and kept any form that was over 0.04 eV lower with no O–O or metal–metal bond. A wider search can still find lower ones. A sputtered or ALD film isn't made so, and its structure may differ.", "known_errors": "An initial-state shift can have the wrong sign beside a defect: in our first 450 or so defects, r²SCAN's hole added 0.4 to 1.0 eV at a hydroxyl, and took 0.3 to 1.0 eV from a metal with trapped electrons, 0.2 ± 0.1 from a hydride's metal and 0.1 ± 0.2 from an O beside a vacancy. Beside a charged defect that was alone, with no free carriers, the shifts would be roughly 0.2 eV higher for each positive charge and lower for each negative one, which can be 100% of them, and that isn't added. The few drawn atoms leave the zero of the shifts with a hole unsure by about 0.04 eV, or 8% of a shift of 0.5 eV. In five defects' cells, a cutoff of 600 eV or four k-points moved r²SCAN's shifts by at most 0.01 eV, or 2% of their mean size. Between gases, such shifts were within about 5% of those of PySCF with all electrons, though each metal had only two or three gases. No larger cell was tried, and no second code has repeated a film.", "lab_check": "Against hydroxyls' measured O 1s shifts in eight crystalline hydroxides and oxyhydroxides, r²SCAN's were 14% (0.16 eV) off on average, mostly too small, which passes our bar of 25%. LAK's and HSE06's were 12% off. In amorphous InGaZnO₄, ZnGa₂O₄ and ZnAl₂O₄, seven separations of O 1s from a metal's line, less the same in that metal's own oxide, were 92% (0.23 eV) off in r²SCAN, which misses that bar, though the sources themselves scatter by 0.1 to 0.3 eV. The shifts of metal–metal bonds in GaSe and InSe had the right sign and were 33% too small, but are too few for a test. No shift at a vacancy or a hydride was checked.", "series": "XPS shifts: single H atoms in oxygen vacancies in amorphous In–Ga–Zn oxide (In:Ga:Zn = 2:1:2)", "cell": {"name": "cell 6, site 78", "atoms_with_no_defect": "In28 Ga14 Zn28 O91", "side_Å": 12.82, "film's_density_g/cm³": 6.03}, "charge": "−1", "hydrogen_is": "H on metal", "metals_about_the_vacant_site_in_the_perfect_film": "InZn3", "atoms_within_4_Å_of_the_defect_or_described_below,_by_their_numbers_in_this_cell,_xyz_in_Å": "the vacant site: 0.17 1.37 1.74; H 160: 0.00 0.00 0.00; Zn 49: 1.48 0.42 -0.05; Zn 47: 0.84 2.67 1.24; In 5: 0.68 0.84 3.54; Zn 68: -1.73 2.74 2.57; O 99: 2.64 1.97 0.59; O 157: 2.69 -1.08 0.59; O 142: 1.94 1.25 -1.87; O 151: -1.10 2.26 4.30; O 75: 0.06 -3.04 -0.04; O 114: -2.15 0.15 -2.26; O 138: 0.36 3.58 -0.47; Ga 31: 1.67 -2.65 0.67; O 121: -0.18 -1.15 3.79; O 82: 1.34 4.50 1.80; O 84: -1.67 4.22 1.38; Zn 63: 3.49 2.91 2.04; In 18: -2.57 -1.83 -2.01; In 15: 1.69 -0.10 -3.37; O 72: 2.50 -0.74 3.85; Zn 42: 0.35 -3.27 -1.91; O 74: -3.05 2.32 -0.34; O 97: 1.19 -2.03 -3.13; Zn 54: 3.60 -0.47 2.28", "about_this_form": ["Its H is bonded as at charge +1, and metals nearby trap the two further electrons. Except in Ga-rich films with no In, such forms nearly always lie over their site's form at +1 in HSE06, even with the Fermi level at the conduction edge."], "atoms": [{"line": "O 1s of atom 142", "is": "the most changed O within 4 Å", "neighbours_(and_how_many_O_each_metal_has)": "In at 2.03 Å (4 O), Zn at 2.05 Å (3 O), In at 2.13 Å (5 O), In at 2.29 Å (6 O)", "from_the_defect_Å": 2.96, "in_the_perfect_film": "Zn at 2.03 Å (4 O), In at 2.05 Å (4 O), In at 2.20 Å (5 O), In at 2.41 Å (6 O)", "moved_from_there_Å": 0.31, "initial-state_shift_in_r²SCAN_eV": 0.28, "of_which_the_change_from_the_perfect_film_eV": -0.24, "shift_with_the_hole_eV": {"r²SCAN": 0.2, "LAK": 0.19, "HSE06": 0.25}}, {"line": "Zn 2p of atom 49", "is": "the nearest metal to an H on metal", "neighbours": "O at 2.03, 2.03 and 2.05 Å; H at 1.54 Å; nearest metal Zn at 2.67 Å", "from_the_defect_Å": 1.54, "in_the_perfect_film": "O at 1.91, 2.00, 2.03 and 2.08 Å; nearest metal Zn at 2.60 Å", "moved_from_there_Å": 0.39, "initial-state_shift_in_r²SCAN_eV": 0.61, "of_which_the_change_from_the_perfect_film_eV": 0.09, "shift_with_the_hole_eV": {"r²SCAN": 0.16, "LAK": 0.13, "HSE06": 0.11}}, {"line": "In 3d of atom 5", "is": "a metal with a share of the trapped electrons", "neighbours": "O at 2.19, 2.22, 2.40 and 2.44 Å; nearest metal Zn at 2.94 Å", "from_the_defect_Å": 1.94, "in_the_perfect_film": "O at 2.15, 2.16, 2.16, 2.24 and 2.27 Å; nearest metal Zn at 3.11 Å", "moved_from_there_Å": 0.23, "s_electrons_gained_in_r²SCAN": 0.18, "initial-state_shift_in_r²SCAN_eV": 0.47, "of_which_the_change_from_the_perfect_film_eV": 0.0, "shift_with_the_hole_eV": {"r²SCAN": -0.17, "LAK": -0.14, "HSE06": -0.22}}], "other_atoms_within_4_Å": {"columns": "the atom (and its neighbours), its distance from the defect in Å, its initial-state shift in r²SCAN, and the change in that from the perfect film, in eV", "rows": ["Zn 47 (3 O, was 4 O) 1.54 0.82 0.85", "Zn 68 (3 O, was 4 O) 2.49 0.92 0.60", "O 99 (InZn3) 2.79 0.01 0.16", "O 157 (InGaZn2, was GaZn2) 2.96 0.43 0.07", "O 151 (In3Zn) 3.00 0.08 -0.07", "O 75 (GaZn2) 3.04 -0.02 -0.07", "O 114 (In2Zn) 3.12 -0.48 0.00", "O 138 (In2GaZn) 3.13 -0.27 -0.03", "Ga 31 (4 O) 3.20 0.09 0.10", "O 121 (In2Ga) 3.27 -0.20 -0.04", "O 82 (Ga2Zn, was Ga2Zn2) 3.34 -0.38 0.02", "O 84 (InGaZn) 3.41 0.02 0.12", "Zn 63 (4 O) 3.67 -0.06 0.04", "In 18 (4 O) 3.74 -0.21 0.11", "In 15 (4 O) 3.77 0.34 -0.07", "O 72 (In3Zn) 3.78 -0.08 -0.22", "Zn 42 (4 O) 3.80 0.06 -0.01", "O 74 (InGaZn) 3.84 -0.56 -0.02", "O 97 (In2Zn) 3.92 0.05 0.07", "Zn 54 (4 O) 3.93 0.16 -0.09"]}, "initial-state_shifts_in_r²SCAN_of_the_cell's_90_O": {"mean_change_from_the_perfect_film_of_the_13_within_4_Å_eV": -0.02, "greatest_eV": {"here": 0.68, "at_the_same_sites_in_the_perfect_film": 0.73}, "number_over_+0.8_eV": {"here": 0, "at_the_same_sites_in_the_perfect_film": 0}}, "rough_addition_to_the_shifts_beside_the_defect_if_it_were_alone,_with_no_background_or_free_carriers,_as_a_point_charge_in_the_film's_calculated_static_permittivity_eV": -0.2, "mean_seconds_for_one_hole_on_16_vCPUs,_with_the_last_two_starting_from_r²SCAN's_orbitals": {"the start in PBEsol": 240, "r²SCAN": 454, "LAK": 578, "HSE06": 2668}, "run_times": ["r²SCAN ground state, with core levels and field gradients, in VASP, 2 runs (161 atoms): 481 to 846 s each on 16 vCPUs (AMD EPYC, Intel Xeon).", "single points with a core hole in r²SCAN, then LAK, then HSE06, in VASP, 3 runs (161 atoms): 2,445 to 6,007 s each on 16 vCPUs (AMD EPYC, Intel Xeon).", "LAK ground state, with core levels and field gradients, in VASP (161 atoms): 694 s on 16 vCPUs (AMD EPYC).", "HSE06 ground state, with core levels and field gradients, in VASP (161 atoms): 2,408 s on 16 vCPUs (AMD EPYC)."]}